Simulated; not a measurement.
{"formula": "RbLiCuBr4", "space_group": "P-1", "property": "magnetic ground state among collinear orders", "method": {"name": "r²SCAN+rVV10", "program": "dft", "known_error": "On insulators without a U in our tests, it told rightly whether a magnet has a net moment or is an antiferromagnet in 124 of 135, missed measured ordered moments by 0.4 μB on average, and gave an order to 9 of 22 that really have none. Its competing phases and elements may have used any of our builds. Put on one zero, their energies agreed within 0.13 meV per atom in nine of ten, but about one magnetic run in fifty ended in another state."}, "notes": ["The moments are spins alone, and a site's is that within a sphere whose radius is about 0.4 of its atom's shortest bond.", "A label such as Br1 counts that element's sites, in the structure's order.", "Without a U, the gap in r²SCAN+rVV10 of a compound with moments on an open d shell can be several times too narrow."], "caution": "Some of these results are doubtful; see the notes after them.", "structure": {"cell": {"a": 6.55, "b": 7.566, "c": 8.819, "alpha": 105.3, "beta": 104.52, "gamma": 95.61}, "sites": [["Rb", "2i", 0.2024, 0.1805, 0.3637], ["Li", "2i", 0.199, 0.361, 0.864], ["Cu", "2i", 0.3439, 0.6911, 0.2159], ["Br", "2i", 0.0813, 0.7775, 0.0236], ["Br", "2i", 0.1277, 0.6392, 0.3859], ["Br", "2i", 0.3585, 0.0722, 0.7377], ["Br", "2i", 0.4818, 0.5705, 0.8001]], "relaxed_in": "r²SCAN+rVV10", "starting_structure": "a calculated one from the Alexandria database"}, "values": {"magnetic_order": "antiferromagnetic", "kind_of_order_is_decided_in_this_method": true, "net_moment_μB_per_formula_unit": 0.0, "site_moments_μB": {"Cu": [0.49, -0.49], "Br1": [0.07, -0.07], "Br2": [0.07, -0.07], "Br3": [0.08, -0.08], "Br4": [0.08, -0.08]}, "list_of_orders": [{"order": "the ground state's order (spins opposed in none of the Cu–Cu pairs at 5.12 Å, all at 5.64 Å and all at 6.43 Å)", "energy_meV_per_magnetic_atom": -4.9}, {"order": "spins opposed in none of the Cu–Cu pairs at 5.12 Å, all at 5.64 Å and none at 6.43 Å", "energy_meV_per_magnetic_atom": -4.9}, {"order": "spins opposed in half of the Cu–Cu pairs at 5.12 Å, all at 5.64 Å and all at 6.43 Å", "energy_meV_per_magnetic_atom": -4.4}, {"order": "spins opposed in all of the Cu–Cu pairs at 5.12 Å, all at 5.64 Å and all at 6.43 Å", "energy_meV_per_magnetic_atom": -4.1}, {"order": "parallel spins", "energy_meV_per_magnetic_atom": 0}]}, "ground_state": {"method": "r²SCAN+rVV10", "program": "dft", "energy_above_hull_meV_per_atom": 50}, "notes_on_the_results": {"notes": ["By their coarse meshes of k-points, the list's energies can be several meV off.", "The crystal's relaxation began in space group P2_1/m with 14 atoms in the primitive cell, and didn't keep that symmetry.", "Spins are parallel out to 5.12 Å, and opposed in all of the Cu–Cu pairs at 5.64 Å and in all at 6.43 Å. The spins form (001) layers 3.5 to 4.6 Å apart, two up and two down.", "This is the lowest state found from 31 collinear starts. The list's distances and energies, per Cu, are from rougher runs with fewer k-points, on one structure close to the final one. With the two compared states relaxed and with the full k-points, this state lies 4.0 meV per Cu below parallel spins. The list leaves out further states.", "Parallel spins end 158 meV per Cu lower from a later start than from their first one, which may come from another structure, other moments or another filling of the orbitals."]}}